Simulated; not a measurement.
{"material": "amorphous Ge₂₈La₂₆Nb₂₆Pb₂₀ oxide", "family": "optical oxide films and glasses", "design": {"base": "Ge", "second": "La", "second_percent": 26, "third": "Nb", "third_percent": 26, "fourth": "Pb", "fourth_percent": 20}, "nominal_atomic_percent": {"Ge": 10.0, "La": 9.29, "Nb": 9.29, "O": 64.29, "Pb": 7.14}, "method": "One cell of this glass, which learned potentials quenched from the melt and DFT then relaxed. One cell's values scatter about the glass's. Springs kept the hot anions from pairing. So fast a quench leaves more disorder than a real glass has, and the composition may really crystallise or unmix. VASP then calculated the cells in r²SCAN+rVV10 at one k-point, without spin. A cell counts as relaxed if no force is over 0.15 eV/Å. A learned potential proposes how the ions follow a strain or a field, and directions in which it slides are pinned. That can leave one cell's modulus a fifth too high. The moduli are Voigt's averages, an upper bound. Neighbours are counted within 1.32 times the cation's usual distance to its three nearest anions, and their means are over the cations. The mean bond length averages each kind of bond's median. The formation energy is from the elements' crystals and molecules, whose runs had their own cutoff and k-meshes, with no correction. The electrons' responses are plain r²SCAN's. The spectrum is of independent electrons on a finer mesh, with the empty bands raised by HSE06's shift. Tauc's line is fitted where α is 30,000 to 200,000 per cm, and no gap is given where it ends well below the cells' lowest transitions. The index is at 633 nm, from ε∞ in a finite field, with that spectrum's dispersion.", "check_against_measurements": {"summary": "Against measurements on dense films and bulk glasses of oxides and oxynitrides, this method's mean error, and its root-mean-square error in a change, were: density 1% low and 5% (45 cases); Young's modulus 18% low and 21% (29 cases); index 1% high and 3% (34 cases); dielectric constant κ 3% low and 37% (76 cases); Tauc gap 13% low and 23% (31 cases, and 1 with no value). Over amorphous materials of all sorts, they were 1% high and 2% for 50 bond lengths, and 1% high and 13% for 53 coordination numbers. No formation energy or thermal conductivity was compared.", "properties": {"density": {"bar": "met", "least_change_taken_as_resolved": "12%"}, "Young's modulus": {"bar": "missed, with an error in a change of 21% (23% among films), against a bar of 11% and 64% for predicting no change", "least_change_taken_as_resolved": "26%"}, "refractive index": {"bar": "missed, with an error in a change of 4.1% among films, against a bar of 3.5% and 19% for predicting no change", "least_change_taken_as_resolved": "7%"}, "dielectric constant κ": {"bar": "missed, with an error in a change of 37% (45% among films), against a bar of 15% and 90% for predicting no change", "least_change_taken_as_resolved": "57%"}, "Tauc gap": {"bar": "missed, with an error in a change of 23%, against a bar of 9% and 39% for predicting no change", "least_change_taken_as_resolved": "26%"}, "mean bond length": {"bar": "missed, with an error in a change of 2.7% among films, against a bar of 2% and 22% for predicting no change", "least_change_taken_as_resolved": "4%"}, "mean coordination number": {"bar": "missed, with an error in a change of 13% (15% among films), against a bar of 10% and 69% for predicting no change", "least_change_taken_as_resolved": "17%"}}}, "atoms_in_the_cell": {"Ge": 10, "La": 9, "Nb": 9, "O": 63, "Pb": 7}, "density_g_per_cm3": 6.187, "youngs_modulus_gpa": 80.32, "mean_coordination": 6.057, "mean_bond_length_angstrom": 2.242, "formation_energy_ev_per_atom": -2.607, "static_dielectric_constant": 20.439, "refractive_index": 2.124, "tauc_gap_ev": 3.732, "bulk_modulus_gpa": 79.13, "shear_modulus_gpa": 30.177, "electronic_dielectric_constant": 4.317, "hse06_gap_between_levels_at_gamma_ev": 3.663, "failures": [], "structure_from_the_learned_potential": {"cubic_cell_side_angstrom": 11.293, "positions_angstrom": {"Ge": [[1.592, 1.604, 1.414], [10.517, 8.843, 3.727], [7.123, 6.936, 2.354], [0.144, 7.358, 0.862], [4.768, 7.77, 4.302], [3.592, 3.882, 2.697], [5.278, 8.497, 11.011], [7.496, 1.709, 5.665], [2.484, 8.359, 10.962], [8.448, 1.044, 10.326]], "La": [[9.512, 1.386, 2.887], [2.875, 4.947, 11.177], [0.512, 5.553, 8.432], [1.418, 5.643, 4.668], [7.168, 9.772, 4.945], [8.332, 9.648, 1.105], [2.872, 9.934, 2.802], [4.818, 0.718, 11.201], [4.279, 0.369, 6.931]], "Nb": [[9.706, 5.239, 2.344], [3.199, 3.883, 7.106], [1.829, 9.059, 6.108], [7.099, 9.942, 8.826], [9.353, 7.285, 6.679], [1.773, 1.502, 4.791], [6.422, 3.06, 8.802], [5.888, 1.405, 3.104], [10.427, 3.299, 10.865]], "O": [[10.644, 6.139, 6.119], [4.586, 4.612, 1.334], [8.471, 6.508, 1.176], [3.882, 9.445, 0.423], [7.747, 2.621, 4.171], [10.16, 1.671, 9.911], [1.599, 8.372, 1.291], [0.602, 10.206, 6.898], [3.479, 9.359, 6.948], [10.077, 7.175, 8.503], [7.582, 2.578, 7.152], [10.256, 8.406, 0.086], [1.281, 6.915, 10.618], [2.54, 5.293, 2.668], [11.118, 5.618, 0.999], [8.009, 5.609, 3.37], [9.976, 10.242, 2.847], [2.328, 3.1, 4.002], [3.895, 7.262, 10.601], [2.536, 1.994, 6.526], [3.023, 7.781, 4.505], [11.272, 2.189, 1.203], [8.762, 10.544, 9.861], [9.859, 4.746, 9.809], [5.581, 6.517, 3.304], [8.664, 0.38, 5.609], [6.265, 10.457, 7.279], [7.966, 2.806, 10.176], [5.941, 0.947, 5.204], [2.859, 2.82, 1.337], [9.297, 3.693, 1.315], [1.352, 4.28, 6.683], [6.364, 2.058, 1.432], [1.488, 0.706, 2.918], [7.907, 6.275, 6.616], [10.707, 4.585, 3.69], [11.232, 1.504, 5.049], [6.642, 4.832, 8.844], [3.805, 5.092, 5.896], [9.491, 8.601, 5.17], [2.67, 11.099, 5.037], [7.31, 0.087, 3.062], [5.74, 7.74, 5.762], [10.701, 7.369, 2.715], [5.039, 9.371, 3.651], [1.857, 9.402, 9.725], [2.983, 4.815, 8.719], [8.693, 0.694, 0.756], [2.251, 0.401, 0.341], [6.295, 7.606, 0.818], [1.507, 7.433, 6.874], [5.206, 2.943, 10.271], [4.442, 0.497, 2.452], [0.863, 9.076, 4.303], [8.331, 8.979, 7.771], [6.886, 0.733, 9.343], [6.336, 10.033, 10.94], [4.868, 2.829, 7.548], [0.869, 3.64, 10.331], [7.705, 8.44, 3.043], [5.941, 8.36, 9.259], [4.957, 3.149, 3.594], [3.839, 0.39, 9.188]], "Pb": [[10.736, 9.246, 9.283], [6.6, 4.085, 0.598], [1.711, 0.343, 9.469], [10.412, 0.754, 7.006], [6.568, 4.905, 5.052], [8.233, 6.355, 9.966], [4.473, 7.332, 7.631]]}}, "structure_relaxed_by_dft": {"cubic_cell_side_angstrom": 11.226, "positions_angstrom": {"Ge": [[1.638, 1.587, 1.417], [10.41, 8.718, 3.684], [7.109, 6.921, 2.364], [0.126, 7.164, 0.823], [4.779, 7.711, 4.29], [3.604, 3.869, 2.681], [5.262, 8.487, 10.928], [7.447, 1.784, 5.631], [2.465, 8.224, 10.904], [8.368, 1.172, 10.249]], "La": [[9.514, 1.427, 2.882], [3.142, 4.772, 10.922], [0.537, 5.517, 8.346], [1.387, 5.691, 4.602], [7.167, 9.756, 4.942], [8.236, 9.708, 1.112], [2.851, 9.809, 2.782], [4.727, 0.76, 11.119], [4.237, 0.343, 6.837]], "Nb": [[9.624, 5.15, 2.492], [3.129, 3.837, 6.912], [1.835, 8.962, 6.079], [7.059, 9.96, 8.764], [9.307, 7.287, 6.685], [1.717, 1.432, 4.746], [6.24, 3.149, 8.718], [5.858, 1.397, 3.07], [10.502, 3.45, 10.909]], "O": [[10.576, 6.169, 6.031], [4.635, 4.613, 1.365], [8.307, 6.251, 1.184], [3.832, 9.355, 0.437], [7.739, 2.619, 4.101], [10.048, 1.881, 9.911], [1.536, 8.252, 1.282], [0.587, 10.083, 6.887], [3.502, 9.261, 6.891], [10.112, 7.191, 8.46], [7.458, 2.754, 7.065], [10.102, 8.192, 0.085], [1.3, 6.747, 10.571], [2.51, 5.242, 2.669], [10.973, 5.424, 1.007], [8.034, 5.685, 3.533], [9.984, 10.147, 2.784], [2.347, 2.988, 3.961], [3.935, 7.186, 10.526], [2.414, 1.917, 6.504], [3.033, 7.754, 4.461], [0.057, 2.267, 1.249], [8.704, 10.604, 9.782], [9.806, 4.777, 9.787], [5.547, 6.498, 3.214], [8.591, 0.431, 5.679], [6.212, 10.379, 7.194], [7.728, 2.889, 10.059], [5.921, 0.96, 5.165], [2.947, 2.756, 1.317], [9.191, 3.61, 1.42], [1.282, 4.235, 6.553], [6.302, 2.014, 1.374], [1.466, 0.633, 2.883], [7.893, 6.213, 6.775], [10.66, 4.388, 3.747], [11.106, 1.452, 4.997], [6.348, 4.934, 8.782], [3.748, 5.058, 5.711], [9.401, 8.585, 5.154], [2.611, 10.95, 5.005], [7.31, 0.071, 3.035], [5.778, 7.535, 5.725], [10.615, 7.184, 2.719], [5.058, 9.343, 3.71], [1.846, 9.261, 9.652], [2.976, 4.803, 8.508], [8.626, 0.792, 0.741], [2.226, 0.374, 0.314], [6.371, 7.749, 0.832], [1.579, 7.317, 6.851], [4.943, 2.998, 10.138], [4.418, 0.453, 2.446], [0.836, 8.857, 4.29], [8.337, 8.982, 7.746], [6.824, 0.799, 9.213], [6.255, 10.071, 10.828], [4.764, 2.786, 7.398], [0.983, 3.686, 10.271], [7.772, 8.403, 3.03], [5.944, 8.329, 9.194], [4.952, 3.106, 3.588], [3.814, 0.32, 9.079]], "Pb": [[10.666, 9.229, 9.29], [6.698, 4.077, 0.654], [1.687, 0.301, 9.371], [10.365, 0.765, 7.022], [6.538, 5.001, 5.209], [8.183, 6.402, 9.925], [4.454, 7.23, 7.638]]}}, "run_times": ["melt and quench on the learned potential PET-MAD-S 1.6 (with VASP's single points, to correct its pressure), 6 runs (98 to 101 atoms): 9,077 to 11,689 s each on 4 vCPUs (AMD EPYC).", "r²SCAN+rVV10 relaxation in VASP, 6 runs (98 to 101 atoms): 950 to 5,556 s each on 16 vCPUs (AMD EPYC, Intel Xeon).", "r²SCAN response to a field in VASP, 4 runs (98 atoms): 3,193 to 7,136 s each on 16 vCPUs (AMD EPYC).", "r²SCAN response to a field in VASP (again, by damped steps, as the Born charges had missed their sum rule), 4 runs (98 atoms): 2,745 to 5,713 s each on 16 vCPUs (AMD EPYC, Intel Xeon).", "r²SCAN+rVV10 force constants in VASP, 4 runs (98 atoms): 1,238 to 2,287 s each on 16 vCPUs (AMD EPYC, Intel Xeon).", "r²SCAN+rVV10 elastic constants in VASP, with no result: 3,613 s on 16 vCPUs (Intel Xeon).", "HSE06 levels in VASP, 4 runs (98 atoms): 343 to 973 s each on 16 vCPUs (AMD EPYC, Intel Xeon).", "r²SCAN optical spectrum in VASP, 4 runs (98 atoms): 867 to 1,340 s each on 16 vCPUs (AMD EPYC, Intel Xeon).", "r²SCAN+rVV10 elastic constants in VASP, 5 runs (98 to 101 atoms): 3,415 to 7,649 s each on 16 vCPUs (AMD EPYC)."]}